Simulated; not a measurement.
{"formula": "Pb3ZrTi2O9", "space_group": "Cm", "property": "surface energy and band edges", "of": {"face": "(2 0 1)", "terminations": ["half a plane of Pb, with O at 0.42 Å beneath it as cut", "half a plane of Pb, with 6 O at 1.55 Å beneath it as cut"]}, "method": {"name": "r²SCAN on a slab", "program": "dft"}, "notes": ["The cut leaves half of one plane on each side, and a face that ends in a whole plane can have very different values.", "The cut breaks 22.3 Pb–O (2.44 to 2.88 Å), 2.1 Ti–O (2.30 Å) and 2.1 Zr–O (2.44 Å) bonds per nm², besides 3.2 Pb–O (2.94 to 2.95 Å) contacts, for the two new faces together.", "The slab's two sides differ, so its energy and stress are their means, and any pair of numbers is in the order of the terminations.", "The slab is bare and stoichiometric. A learned potential (PET-OMat) chose its cut.", "The values leave out spin–orbit coupling.", "The remaining notes are on the crystal's structure and ground state.", "The gap in r²SCAN is typically 20 to 30% too narrow, by our tests."], "caution": "Some of these results are doubtful; see the notes after them.", "values": {"mean_surface_energy_J_per_m2": null, "ionisation_energy_eV": null, "electron_affinity_eV": null}, "structure": {"cell": {"a": 10.277, "b": 5.603, "c": 7.035, "beta": 85.87}, "sites": [["Pb", "2a", 0, 0, 0], ["Pb", "2a", 0.3346, 0, 0.3257], ["Pb", "2a", 0.6577, 0, 0.6918], ["Zr", "2a", 0.976, 0, 0.4957], ["Ti", "2a", 0.3055, 0, 0.8242], ["Ti", "2a", 0.6511, 0, 0.1651], ["O", "2a", 0.1192, 0, 0.6615], ["O", "2a", 0.4409, 0, -0.0332], ["O", "2a", 0.7878, 0, 0.3039], ["O", "4b", 0.0345, 0.2623, 0.297], ["O", "4b", 0.1962, 0.2527, -0.0254], ["O", "4b", 0.358, 0.2449, 0.6414]], "relaxed_in": "r²SCAN", "starting_structure": "a calculated one from the Materials Project", "slab": {"atoms": 150, "thickness_A": 21.4, "surface_cell": {"a": 8.86, "b": 11.21, "gamma": 71.6}}}, "ground_state": {"method": "r²SCAN", "program": "dft", "energy_above_hull_meV_per_atom": 20, "magnetic_order": "none"}, "notes_on_the_results": {"notes": ["As cut, the slab has an electric field inside, from a polar cut or from charge that passes between its sides, and it wasn't relaxed. Another termination of this face needn't have one. Such a field tilts a slab's levels, and makes its energy depend on its thickness. So its figures are unreliable, and none is given as a value."], "on_the_method": {"known_error": "None applies, since it gives no value."}}, "run_times": {"this_property": ["The learned potential PET-OMat, first guess at the structure, which DFT may not use (15 atoms): 10 s on 4 vCPUs (Intel Xeon).", "The learned potential PET-OMat, screening and relaxations of candidate slabs, 6 runs (at most 128 atoms): from 49 s (1 face) to 21 min (13 faces) on 16 vCPUs, summing to 37 min.", "r²SCAN single point, 25 runs: from 14 s (30 atoms, 36 k-points) to 13 min (150 atoms, 35 k-points, cell with vacuum) on 16 vCPUs, summing to 68 min.", "r²SCAN single point, 4 runs (15 atoms): from 19 s (72 k-points) to 25 s (84 k-points) on 4 vCPUs (AMD EPYC), summing to 84 s.", "r²SCAN single point (180 atoms, 30 k-points, cell with vacuum): 11 min on 32 vCPUs (Intel Xeon).", "r²SCAN single point with band energies, 2 runs (15 atoms, bands at 1 k-point): 11 s (36 k-points) and 15 s (48 k-points) on 4 vCPUs (AMD EPYC).", "HSE06 single point with band energies (15 atoms, 48 k-points, bands at 4 k-points): 28 s on 16 vCPUs (AMD EPYC).", "Together these used 35 vCPU-hours.", "These runs were for 9 cuts of its faces together."]}}